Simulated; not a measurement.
{"formula": "SrAgNiF6", "space_group": "P2_1/c", "property": "band gap", "method": {"name": "HSE06, without phonons or spin–orbit coupling", "program": "dft", "known_error": "In our tests on 44 magnetic insulators of 3d metals, HSE06 missed the measured gap, mostly an edge of absorption, by 0.7 eV on average, and was usually too wide."}, "notes": ["HSE06 can hold up moments and open a false gap in a compound that is really a metal, as many with one d electron or a mixed valence are.", "Coordinates of k are in the reciprocal axes of the conventional cell.", "The remaining notes are on the crystal's structure and ground state.", "r²SCAN+U can choose the wrong magnetic order, or give one to a crystal that really has none.", "With a U, an order of the d orbitals can distort a crystal far more than it really does."], "structure": {"cell": {"a": 5.711, "b": 9.956, "c": 8.741, "beta": 94.18}, "sites": [["Ag", "4e", 0.2412, 0.2175, 0.4889], ["Sr", "4e", 0.2647, 0.584, 0.3352], ["Ni", "4e", 0.2428, 0.5761, 0.7393], ["F", "4e", 0.0418, 0.0604, 0.6542], ["F", "4e", 0.0786, 0.7429, 0.6422], ["F", "4e", 0.1393, 0.079, 0.0881], ["F", "4e", 0.4083, 0.0761, 0.3416], ["F", "4e", 0.4348, 0.697, 0.8798], ["F", "4e", 0.487, 0.6059, 0.5989]], "relaxed_in": "r²SCAN+U (U = 2.4 eV on Ni)", "starting_structure": "a calculated one from the Alexandria database"}, "values": {"band_gap_eV": 1.76, "gap_type": "direct", "valence_top_at": "Γ", "conduction_bottom_at": "Γ", "least_direct_gap_eV": 1.76, "sizes_of_the_largest_moments_within_atomic_spheres_μB": {"Ni": 1.7, "Ag": 0.61}}, "ground_state": {"method": "r²SCAN+U", "program": "dft", "energy_above_hull_meV_per_atom": 90, "band_gap_eV": 0.44, "magnetic_order": "ferrimagnetic"}, "notes_on_the_results": {"notes": ["Both edges belong to the majority spin.", "The conduction bands are as low at the zone-boundary point k = (0.5, 0, 0), to within 0.01 eV.", "The remaining notes are on the crystal's structure and ground state.", "The crystal's relaxation began in space group P-31c with 18 atoms in the primitive cell, and didn't keep that symmetry."]}, "run_times": {"this_property": ["HSE06 single point with band energies (36 atoms, 16 k-points, bands at 7 k-points, spin-polarised): 98 s on 32 vCPUs (Intel Xeon)."]}}